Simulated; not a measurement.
{"formula": "BaMg2GeSi", "space_group": "I4mm", "property": "orbital make-up of the electronic states", "method": {"name": "r²SCAN, with Löwdin's projections of the states", "program": "our DFT code", "known_error": "In our tests on 61 crystals, our DFT code and VASP agreed within 0.05 eV on a centre and 1 point on a share nine times in ten, but another choice of orbitals often changes a share by 10 to 60% of itself, and typically moves a centre by 0.1 eV, or by 0.3 for an early metal's d and 0.7 for a metal's p."}, "notes": ["Our DFT code projects the states on free atoms' orbitals, made orthogonal by Löwdin's method, and our own script averages over energy, so counts and shares are approximate.", "A shell's centre is the mean energy of the middle 80% of its filled states, over all its element's atoms, and its marks are the means around their 10% and 90% points. Its count includes its share of the bonds, so a formally empty shell has one too.", "Energies are from the Fermi level, and states are counted down to −17 eV. A shell may have gaps between its marks, so its centre is a mean and needn't be a level. Weight in a distant band can pull a mark far out, and the centre too.", "Densities of states are of both spins, and are converged to about 5%, except beside narrow peaks and in dips. Those at the Fermi level are averaged over about 0.1 eV, so beside a steep edge they take in its tail.", "The rest of the states lies in shells that aren't named, such as most elements' outer s, or in no orbital, as between the atoms. Most metals' empty p shells aren't projected on, so their neighbours' counts and shares take in part of that weight.", "The empty d shell of Ba is projected on for the shares, and not for the counts.", "The d shell of Ba is wide enough to take in part of the neighbours' states, so its weight at the Fermi level can be too high.", "These states are calculated without spin–orbit coupling, which would split Ba 5p."], "values": {"filled_shells": {"Ba 5p": {"electrons_per_atom": 6.0, "centre_eV": -13.98, "lower_mark_eV": -14.1, "upper_mark_eV": -13.4}, "Ge 4s": {"electrons_per_atom": 1.6, "centre_eV": -8.69, "lower_mark_eV": -9.6, "upper_mark_eV": -5.1}, "Ge 4p": {"electrons_per_atom": 4.1, "centre_eV": -2.44, "lower_mark_eV": -5.2, "upper_mark_eV": -0.9}, "Si 3p": {"electrons_per_atom": 4.0, "centre_eV": -2.46, "lower_mark_eV": -5.2, "upper_mark_eV": -0.9}}, "states_at_the_fermi_level_per_eV_per_atom": 0.16, "mean_states_per_eV_per_atom_in_ranges_from_the_fermi_level": {"−1.5 to 0 eV": 0.32, "−0.3 to 0 eV": 0.15, "0 to 0.3 eV": 0.3, "0 to 1.5 eV": 0.32}, "shares_at_the_fermi_level_percent": {"Ba 5d": 31, "Ge 4p": 24, "Si 3p": 23, "Ge 4s": 2, "the rest": 19}, "states_at_the_fermi_level_per_eV_per_atom_of_its_element": {"Ba 5d": 0.25, "Ge 4s": 0.019, "Ge 4p": 0.19, "Si 3p": 0.18}}, "structure": {"cell": {"a": 4.661, "c": 11.166}, "sites": [["Ba", "2a", 0, 0, 0], ["Mg", "4b", 0, 0.5, 0.2495], ["Ge", "2a", 0, 0, 0.3868], ["Si", "2a", 0, 0, 0.6151]], "relaxed_in": "r²SCAN", "starting_structure": "a calculated one from the Open Quantum Materials Database"}, "ground_state": {"method": "r²SCAN", "program": "our DFT code", "energy_above_hull_meV_per_atom": 3, "magnetic_order": "none"}, "notes_on_the_results": {"notes": ["Within 1.5 eV of the Fermi level the density of states, per eV and atom and averaged over about 0.1 eV, is highest (0.53) at −1.35 eV. Within 1.5 eV of the Fermi level it is lowest (0.14) at −0.10 eV."]}, "run_times": {"this_property": ["Our DFT code, r²SCAN single point with density of states, 2 runs (5 atoms, 8×8×8 k-mesh, 15×15×15 k-mesh for the density of states): 48 to 49 s each on 4 vCPUs (AMD EPYC).", "Of these, the runs added for the analysis of the shells (methods run: r²SCAN) used 3.3 vCPU-minutes.", "Of these, the runs added for the analysis of the Fermi level (methods run: r²SCAN) used 3.2 vCPU-minutes.", "A calculation may also rest on runs that weren't added for it."]}}